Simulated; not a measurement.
{"formula": "Hf9W4As", "space_group": "P6_3/mmc", "property": "Bader charges", "method": {"name": "r²SCAN, with Bader's analysis of the density", "program": "our DFT code", "known_error": "In our tests on over 100 crystals, our DFT code's and VASP's mean charges of an element differed by 0.01 e in the median, and by about 0.3 e at most, in perchlorates, where our DFT code's match a calculation with all the electrons."}, "notes": ["Sites are numbered by element in the order of the structure's list, and are given only where an element's atoms differ by 0.05 e or more.", "A Bader charge is not an oxidation state: in a salt it's usually smaller, and in an alloy it also counts how the atoms share the space.", "Our own script averages the atoms' charges, and gives any maximum of the density on a bond between two like atoms of a non-metal or metalloid to those atoms.", "Electrons between the atoms, as in an electride, count as an atom's unless the density has a maximum there.", "The values leave out spin–orbit coupling."], "structure": {"cell": {"a": 8.685, "c": 8.671}, "sites": [["Hf", "6h", 0.5408, 0.0816, 0.25], ["Hf", "12k", 0.1948, 0.3896, 0.0468], ["W", "2a", 0, 0, 0], ["W", "6h", 0.8905, 0.781, 0.25], ["As", "2c", "1/3", "2/3", 0.25]], "relaxed_in": "r²SCAN", "starting_structure": "a calculated one from the Materials Project"}, "values": {"mean_charges_e": {"Hf": 0.91, "W": -1.55, "As": -2.01}, "charges_of_unlike_sites_e": {"Hf1": 0.69, "Hf2": 1.02, "W1": -0.88, "W2": -1.77}, "mean_basin_volumes_Å3": {"Hf": 18.2, "W": 23.5, "As": 25.3}}, "ground_state": {"method": "r²SCAN", "program": "our DFT code", "energy_above_hull_meV_per_atom": 0, "magnetic_order": "none"}, "run_times": {"this_property": ["Our DFT code, r²SCAN single point with Bader charges (28 atoms, 6×6×6 k-mesh): 1.9 min on 16 vCPUs (AMD EPYC)."]}}